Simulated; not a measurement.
{"formula": "Sc2SnSe4", "space_group": "C2/m", "property": "spin–orbit splittings at the band edges", "method": {"name": "r²SCAN with spin–orbit coupling", "program": "dft", "known_error": "In our tests on 11 semiconductors with no atom heavier than tellurium, r²SCAN's split-off energies were typically 5% under the measured ones (in Carrier and Wei, arXiv:cond-mat/0403409), while its gaps are usually too narrow, and its spin splittings have had only one test against measurement (Sakano et al., arXiv:1205.3005)."}, "notes": ["The bands, and so the gap, were made self-consistent with spin–orbit coupling, with no atom moved.", "The crystal has an inversion, which with time reversal keeps every level twofold, so no band's spins are split.", "Coordinates of k are in the reciprocal axes of the conventional cell."], "caution": "The crystal's structure or ground state is in some doubt; see the notes after the results.", "structure": {"cell": {"a": 15.247, "b": 3.919, "c": 6.708, "beta": 114.23}, "sites": [["Sc", "4i", 0.2625, 0, 0.2759], ["Sn", "2a", 0, 0, 0], ["Se", "4i", 0.1352, 0, 0.4682], ["Se", "4i", 0.3539, 0, 0.0081]], "relaxed_in": "r²SCAN+rVV10", "starting_structure": "a guess, made by putting other elements into a known structure and scaling its cell"}, "values": {"r²SCAN_gap_without_the_coupling_eV": 0.31, "r²SCAN_gap_with_the_coupling_eV": 0.28, "valence_top_at": "zone-boundary point k = (1, 0, 0)", "conduction_bottom_at": "zone-boundary point k = (0.5, 0.5, −0.5)", "valence_spin_splitting_meV": 0, "valence_spin_splitting_coefficient_α_eV_Å": 0, "conduction_spin_splitting_meV": 0, "conduction_spin_splitting_coefficient_α_eV_Å": 0}, "ground_state": {"method": "r²SCAN+rVV10", "program": "dft", "energy_above_hull_meV_per_atom": 64, "magnetic_order": "none"}, "notes_on_the_results": {"notes": ["Without the coupling, neither edge is a threefold level that lies clear of the other bands, so no split-off energy is given.", "The remaining notes are on the crystal's structure and ground state.", "Another structure of this formula, one built by analogy in space group Pnma, lies 31 meV per atom below the crystal.", "In r²SCAN+rVV10, a gap as narrow as this crystal's is often half the real one, or less."]}, "run_times": {"this_property": ["r²SCAN single point, 2 runs (7 atoms): 6 s (48 k-points) and 11 s (240 k-points) on 4 vCPUs (AMD EPYC).", "r²SCAN single point with band energies (7 atoms, 135 k-points, bands at 204 k-points): 8 s on 16 vCPUs (AMD EPYC).", "r²SCAN single point with band energies, 2 runs (7 atoms, 135 k-points): 7 s (bands at 47 k-points) and 11 s (bands at 10 k-points) on 4 vCPUs (AMD EPYC).", "r²SCAN+SOC single point with band energies (7 atoms, 80 k-points, with a search for the band edges over many further k-points): 16 s on 16 vCPUs (Intel Xeon).", "Together these used 8.7 vCPU-minutes."]}}